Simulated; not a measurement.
{"formula": "CuCoTeO6", "space_group": "Pc", "property": "electric field gradients and quadrupole couplings", "method": {"name": "r²SCAN+U (U = 3 eV on Cu and 2.3 eV on Co)", "program": "dft", "known_error": "In our tests on 74 crystals, none a known magnet or with a U, 83 quadrupole couplings lay typically 10% from the measured ones, but small ones can be far off, and in four salts with nearly degenerate d orbitals Fe's Mössbauer splittings were mostly 1.6 to 3 times too large."}, "notes": ["The gradients are for atoms at rest. Vzz is the tensor's principal value of largest size. A coupling is the size of eQVzz/h, for the isotope's tabulated quadrupole moment Q (Stone, IAEA, INDC(NDS)-0833, 2021). A site's number counts its element's sites in the structure's order.", "Spin–orbit coupling is left out, which can move the gradients at and beside Te. In our tests it moved some heavy elements' by next to nothing, and Bi's in Bi₂Se₃ by over half.", "The gradients are those of the magnetic state, whose order, uneven filling of the orbitals or slight distortion can give a site a gradient or an asymmetry that the structure's symmetry forbids. Where it makes a site's atoms differ, the largest is given. An NQR line leaves out the hyperfine field of that order, which would split it.", "The remaining notes are on the crystal's structure and ground state.", "In our tests on ten oxides and oxychlorides of divalent Cu, the gap in r²SCAN with a U missed measured ones by 0.4 eV on average, and was from 1.0 too narrow to 0.4 too wide.", "r²SCAN+U can choose the wrong magnetic order, or give one to a crystal that really has none.", "Where Cu is beyond divalent, the gap and the moments can be false: r²SCAN with a U gave both to LaCuO₃, whose films are paramagnetic metals (Wang et al., arXiv:2504.07369, 2025)."], "caution": "The crystal's structure or ground state is in some doubt; see the notes after the results.", "structure": {"cell": {"a": 4.483, "b": 4.499, "c": 9.971, "beta": 116.65}, "sites": [["Cu", "2a", 0, 0.2505, 0], ["Co", "2a", 0.3321, 0.2498, 0.3322], ["Te", "2a", 0.6651, 0.2497, 0.6665], ["O", "2a", 0.0247, 0.0516, 0.8297], ["O", "2a", 0.3017, 0.4363, 0.498], ["O", "2a", 0.3648, 0.0586, 0.169], ["O", "2a", 0.6257, 0.4419, 0.83], ["O", "2a", 0.6877, 0.0587, 0.4983], ["O", "2a", 0.9697, 0.4421, 0.1691]], "relaxed_in": "r²SCAN+U (U = 3 eV on Cu and 2.3 eV on Co)", "starting_structure": "a calculated one from the Alexandria database"}, "values": {"sites": {"Cu": {"Vzz_1e21_V_per_m2": -0.62, "asymmetry": 0.73, "Vzz_axis": "at 70° to its shortest bond (to O)", "isotope": "63Cu", "quadrupole_coupling_size_MHz": 3.31, "highest_NQR_line_MHz": 1.8}, "Co": {"Vzz_1e21_V_per_m2": -1.98, "asymmetry": 0.21, "isotope": "59Co", "quadrupole_coupling_size_MHz": 20.1, "highest_NQR_line_MHz": 4.28}, "Te": {"Vzz_1e21_V_per_m2": -4.41, "asymmetry": 0.08}, "O1": {"Vzz_1e21_V_per_m2": -14.5, "asymmetry": 0.48, "isotope": "17O", "quadrupole_coupling_size_MHz": 8.99, "highest_NQR_line_MHz": 2.59}, "O2": {"Vzz_1e21_V_per_m2": -15.3, "asymmetry": 0.42, "isotope": "17O", "quadrupole_coupling_size_MHz": 9.48, "highest_NQR_line_MHz": 2.75}, "O3": {"Vzz_1e21_V_per_m2": -13.8, "asymmetry": 0.62, "isotope": "17O", "quadrupole_coupling_size_MHz": 8.55, "highest_NQR_line_MHz": 2.41}, "O4": {"Vzz_1e21_V_per_m2": -14.5, "asymmetry": 0.48, "isotope": "17O", "quadrupole_coupling_size_MHz": 8.98, "highest_NQR_line_MHz": 2.59}, "O5": {"Vzz_1e21_V_per_m2": -15.0, "asymmetry": 0.46, "isotope": "17O", "quadrupole_coupling_size_MHz": 9.28, "highest_NQR_line_MHz": 2.68}, "O6": {"Vzz_1e21_V_per_m2": -14.0, "asymmetry": 0.63, "isotope": "17O", "quadrupole_coupling_size_MHz": 8.68, "highest_NQR_line_MHz": 2.44}}}, "ground_state": {"method": "r²SCAN+U", "program": "dft", "energy_above_hull_meV_per_atom": 52, "magnetic_order": "antiferromagnetic"}, "notes_on_the_results": {"notes": ["By Löwdin's projections, Cu's d orbitals hold 8.97 electrons, and dxy + dx²−y² − (dxz + dyz)/2 − dz² is −0.05, with z along the axis of Vzz. These counts move charge from anions to cations, so they compare only between sites with like neighbours, and to about 0.03 electron. A positive imbalance makes Vzz more positive, but uneven p orbitals, which aren't counted, often outweigh it.", "The remaining notes are on the crystal's structure and ground state.", "The crystal's structure is within 0.1 Å of space group P4_2nm.", "The crystal's relaxation began in space group P4_2nm with 18 atoms in the primitive cell, and didn't keep that symmetry.", "Against the structure on which the magnetic orders were first compared, the lowest one's relaxation strains the crystal by up to 1.1% and shifts atoms by up to 0.11 Å."]}, "run_times": {"this_property": ["r²SCAN+U single point with electric field gradients (36 atoms, 108 k-points, spin-polarised): 2.1 min on 16 vCPUs (AMD EPYC).", "r²SCAN+U single point (36 atoms, 108 k-points, spin-polarised): 2.8 min on 16 vCPUs (AMD EPYC).", "Together these used 79 vCPU-minutes."]}}